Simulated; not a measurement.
{"formula": "NaCeAgS3", "space_group": "P2_1/m", "property": "relaxed structure and formation energy", "method": {"name": "r²SCAN", "program": "dft", "known_error": "On compounds other than oxides and halides in our tests, it missed measured formation enthalpies by 0.06 eV per atom and volumes by 1.6% on average. Its competing phases and elements may have used any of our builds. Put on one zero, their energies agreed within 0.13 meV per atom in nine of ten, but about one magnetic run in fifty ended in another state."}, "notes": ["The hull is built from a list of measured and predicted phases of these elements, in the same method. Most of those were relaxed by a learned potential and then loosely by DFT, which in a few left the potential's cell as it was.", "In our tests the cohesive energies of 22 transition metals missed by 0.4 eV per atom on average, and a compound carries its elements' errors in proportion.", "A label such as S1 counts that element's sites, in the structure's order.", "The formation energy is relative to bcc Na, fcc Ag, fcc Ce and orthorhombic S₈.", "Our list of phases has no other structure of this formula, so none was compared.", "r²SCAN leaves the 4f electron of trivalent Ce at the Fermi level, which can make an insulator a metal. A partly filled 4f shell has several states in r²SCAN, and a calculation can end in one that is up to 0.1 eV per atom above the lowest.", "r²SCAN puts Cu's and Ag's filled d levels too high, so such a compound's gap is typically 0.6 to 1.1 eV too narrow, and can close."], "caution": "Some of these results are doubtful; see the notes after them.", "values": {"formation_energy_eV_per_atom": -1.421, "energy_above_hull_meV_per_atom": 25, "cohesive_energy_eV_per_atom": 4.22, "band_gap_eV": 0.83, "gap_is_direct": false, "least_direct_gap_eV": 0.84, "density_g_per_cm3": 4.24, "volume_Å3_per_atom": 23.95, "magnetic_order": "none", "dimensions_of_bonding": 3, "is_polar": false, "nearest_neighbours_Å": {"Ag–S": 2.5, "Ce–S": 2.64, "Na–S": 2.82}, "neighbours": {"Na": "6 S at 2.82 to 3.03 Å [NaS₆ octahedron, angles 82 to 97°]", "Ag": "4 S (1 at 2.50, 1 at 2.53 and 2 at 2.68 Å), 2 Ag at 3.04 Å and 2 Ce at 3.44 Å [AgS₄ tetrahedron, angles 100 to 133°]", "Ce": "6 S at 2.64 to 2.84 Å and 2 Ag at 3.44 Å [CeS₆ octahedron, angles 83 to 100°]", "S1": "3 Ag (1 at 2.53 and 2 at 2.68 Å), 1 Ce at 2.64 Å and 2 Na at 2.82 Å", "S2": "1 Ag at 2.50 Å, 2 Ce at 2.69 Å and 1 Na at 2.85 Å", "S3": "3 Ce (1 at 2.83 and 2 at 2.84 Å) and 3 Na (2 at 3.01 and 1 at 3.03 Å)"}, "shortest_distances_of_other_pairs_Å": {"Na–Ag": 3.63}, "lowest_mixture_of_other_formulas": [{"formula": "Na2CeS3", "space_group": "C2/m", "share_of_atoms": 0.5, "formation_energy_eV_per_atom": -1.796, "structure_is_by_analogy": true}, {"formula": "Ag2S", "space_group": "Cmcm", "share_of_atoms": 0.25, "formation_energy_eV_per_atom": -0.125, "structure_is_from": "the Materials Project"}, {"formula": "Ce3S5", "space_group": "Pnma", "share_of_atoms": 0.167, "formation_energy_eV_per_atom": -2.314, "structure_is_by_analogy": true}, {"formula": "CeS3", "space_group": "P2_1/m", "share_of_atoms": 0.083, "formation_energy_eV_per_atom": -1.567, "structure_is_by_analogy": true}], "energy_above_that_mixture_meV_per_atom": 25}, "structure": {"cell": {"a": 7.114, "b": 4.13, "c": 9.956, "beta": 100.75}, "sites": [["Na", "2e", 0.1294, 0.25, 0.1659], ["Ag", "2e", 0.8525, 0.25, 0.4378], ["Ce", "2e", 0.3705, 0.25, 0.8189], ["S", "2e", 0.0122, 0.25, 0.6869], ["S", "2e", 0.5107, 0.25, 0.3177], ["S", "2e", 0.7214, 0.25, 0.0084]], "relaxed_in": "r²SCAN", "before_relaxation": {"source": "a calculated one from the Alexandria database", "space_group": "P2_1/m", "cell": {"a": 7.223, "b": 4.144, "c": 10.071, "beta": 101.9}, "sites": [["Na", "2e", 0.1342, 0.25, 0.1674], ["Ag", "2e", 0.8587, 0.25, 0.4334], ["Ce", "2e", 0.3663, 0.25, 0.8214], ["S", "2e", 0.0082, 0.25, 0.6869], ["S", "2e", 0.518, 0.25, 0.3125], ["S", "2e", 0.7195, 0.25, 0.0082]]}}, "notes_on_the_results": {"notes": ["DFT reaches this structure both by itself and after a learned potential has taken the relaxation's first steps. No distortion of lower symmetry was looked for, except any that an order of spins or orbitals brings, so the crystal may be unstable against one.", "Through its 6 S, Na shares edges with 4 Na, 1 Ag and 5 Ce, and corners with 5 Ag and 3 Ce. Through its 4 S, Ag shares edges with 1 Na, 2 Ag and 2 Ce, and corners with 5 Na, 2 Ag (Ag–S–Ag 101°) and 1 Ce. Through its 6 S, Ce shares edges with 5 Na, 2 Ag and 4 Ce, and corners with 3 Na and 1 Ag.", "No moments survive from a start with parallel spins.", "The band gap is indirect, from the zone-boundary point k = (0.5, 0, −0.5) to the zone-boundary point k = (0, 0, 0.5). The least direct gap lies at the zone-boundary point k = (0.5, 0, −0.5). Here k is in the reciprocal axes of the conventional cell.", "Its Ce comes out tetravalent, with no moment, which is doubtful in a compound without N, O, F or Cl: in our tests Ce was trivalent in all 30 such compounds that had a gap and a measured structure, though most of their formulas ask for that. So the real crystal, if it exists, may have moments on Ce, and then a narrower gap or none, whatever the method's usual error."]}, "run_times": {"relaxation_and_ground_state": ["The learned potential PET-MAD, first guess at the structure, which DFT may not use (12 atoms): 9 s on 4 vCPUs (AMD EPYC).", "r²SCAN single point, 5 runs (12 atoms): from 22 s to 32 s (both of those: 144 k-points) on 4 vCPUs (Intel Xeon), summing to 2.2 min.", "r²SCAN relaxation (12 atoms, 72 k-points, 8 steps): 7 s on 16 vCPUs (AMD EPYC).", "r²SCAN relaxation (12 atoms, 36 k-points, 5 steps): 13 s on 4 vCPUs (Intel Xeon).", "r²SCAN single point with band energies, 2 runs (12 atoms, 80 k-points): 6 s (bands at 152 k-points) and 13 s (bands at 66 k-points) on 16 vCPUs.", "Together these used 17 vCPU-minutes."]}}